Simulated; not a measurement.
{"formula": "PbCo2(HPO3)3", "space_group": "Cm", "property": "surface energy and band edges", "of": {"face": "(1 1 2)", "terminations": ["H, with O at 0.53 Å, CoO2 (out of CoO3) at 0.68 Å, HP at 1.11 Å, Co at 1.27 Å, P at 1.46 Å, Pb at 1.56 Å, 2 O at 1.89 Å, O at 2.05 Å and 2 O at 2.14 Å beneath it as cut", "O (out of CoO3), with H at 0.94 Å, PO2 at 1.33 Å, O at 1.45 Å, 2 O at 1.61 Å, Pb at 1.94 Å, P at 2.04 Å, Co at 2.23 Å, HP at 2.38 Å, CoO3 at 2.83 Å and O at 2.96 Å beneath it as cut"]}, "method": {"name": "r²SCAN+U (U = 2.3 eV on Co) on a slab", "program": "dft"}, "notes": ["The cut isn't flat, but goes round some atoms.", "The slab's two sides differ, so its energy and stress are their means, and any pair of numbers is in the order of the terminations.", "With a U, the d or f electrons at a face may have several states, and no other was sought.", "The slab is bare and stoichiometric. A learned potential (PET-OMat) chose its cut.", "The values leave out spin–orbit coupling.", "The remaining notes are on the crystal's structure and ground state.", "In our tests on oxides, the gap in r²SCAN with a U missed measured ones by 0.5 eV on average, and was about as often too wide as too narrow.", "r²SCAN+U can choose the wrong magnetic order, or give one to a crystal that really has none.", "With a U, an order of the d orbitals can distort a crystal far more than it really does."], "caution": "Some of these results are doubtful; see the notes after them.", "structure": {"cell": {"a": 9.234, "b": 5.329, "c": 9.027, "beta": 110.12}, "sites": [["Pb", "2a", 0, 0, 0], ["Co", "2a", 0.1275, 0, 0.3847], ["Co", "2a", 0.2406, 0, 0.7239], ["H", "2a", 0.4787, 0, 0.436], ["H", "2a", 0.5508, 0, 0.6505], ["H", "2a", 0.7778, 0, 0.3373], ["P", "2a", 0.4241, 0, 0.2713], ["P", "2a", 0.6064, 0, 0.8148], ["P", "2a", 0.8325, 0, 0.5021], ["O", "2a", 0.0087, 0, 0.5531], ["O", "2a", 0.2484, 0, 0.2227], ["O", "2a", 0.4686, 0, 0.8719], ["O", "4b", 0.205, 0.2645, 0.8712], ["O", "4b", 0.2681, 0.2604, 0.5511], ["O", "4b", 0.4892, 0.2399, 0.2245]], "relaxed_in": "r²SCAN+U (U = 2.3 eV on Co)", "starting_structure": "a measured one from the Crystallography Open Database", "slab": {"atoms": 108, "thickness_A": 17.2, "surface_cell": {"a": 5.33, "b": 13.94, "gamma": 79.0}}}, "values": {"mean_surface_energy_J_per_m2": null, "ionisation_energy_eV": null, "electron_affinity_eV": null}, "ground_state": {"method": "r²SCAN+U", "program": "dft", "energy_above_hull_meV_per_atom": 14, "magnetic_order": "antiferromagnetic"}, "notes_on_the_results": {"notes": ["As cut, the slab has an electric field inside, from a polar cut or from charge that passes between its sides, and it wasn't relaxed. Another termination of this face needn't have one. Such a field tilts a slab's levels, and makes its energy depend on its thickness. So its figures are unreliable, and none is given as a value.", "The cut breaks 6.9 Co–O (2.07 to 2.17 Å) and 2.7 Pb–O (2.49 Å) bonds per nm², besides 5.5 Pb–O (2.88 to 2.90 Å) contacts, for the two new faces together.", "The remaining notes are on the crystal's structure and ground state.", "The crystal's structure is within 0.1 Å of space group R3m.", "The crystal's relaxation began in space group R3m with 18 atoms in the primitive cell, and didn't keep that symmetry.", "The lowest calculated mixture of competing phases rests on the fitted energy of Co, with which that metal's compounds are usually off by 0.1 eV for each of its atoms, and seldom by over 0.3. Alloys and other metal-rich compounds of Co are left out in r²SCAN+U, and one of them might lower the mixture."], "on_the_method": {"known_error": "None applies, since it gives no value."}}, "run_times": {"this_property": ["The learned potential PET-OMat, first guess at the structure, which DFT may not use (36 atoms): 18 s on 4 vCPUs (AMD EPYC).", "The learned potential PET-OMat, screening and relaxations of candidate slabs, 10 runs: from 8 s (at most 96 atoms) to 19 min (at most 200 atoms, 9 faces) on 16 vCPUs, summing to 49 min.", "r²SCAN+U single point, 25 runs (spin-polarised): from 22 s (36 atoms, 60 k-points) to 22 min (108 atoms, 55 k-points, cell with vacuum) on 16 vCPUs (AMD EPYC), summing to 2.6 h.", "r²SCAN+U single point, 2 runs (180 atoms, 33 k-points, spin-polarised, cell with vacuum): 27 min each on 32 vCPUs (AMD EPYC).", "r²SCAN+U relaxation in a fixed cell, 5 runs (spin-polarised): from 61 s (36 atoms, 28 k-points, 7 steps) to 21 min (144 atoms, 2 k-points, cell with vacuum, 27 steps) on 16 vCPUs (AMD EPYC), summing to 55 min.", "r²SCAN+U single point with band energies, 2 runs (spin-polarised): 12 s (36 atoms, 16 k-points, bands at 1 k-point) and 10 min (180 atoms, 4 k-points, bands at 14 k-points, cell with vacuum) on 16 vCPUs (AMD EPYC).", "r²SCAN+U single point with band energies (36 atoms, 12 k-points, bands at 1 k-point, spin-polarised): 21 s on 4 vCPUs (AMD EPYC).", "HSE06 single point with band energies (36 atoms, 12 k-points, bands at 1 k-point, spin-polarised): 78 s on 16 vCPUs (AMD EPYC).", "HSE06 single point, with its SCF unconverged (108 atoms, 3 k-points, spin-polarised, cell with vacuum): 20 min on 32 vCPUs (AMD EPYC).", "HSE06 single point (108 atoms, 3 k-points, spin-polarised, cell with vacuum): 3.1 h on 32 vCPUs (AMD EPYC).", "Together these used 212 vCPU-hours.", "These runs were for 8 cuts of its faces together."]}}